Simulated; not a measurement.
{"formula": "Ca2SiO4", "space_group": "Pnma", "property": "point defect", "of": {"defect": "As on Si's site"}, "method": {"name": "r²SCAN supercell at one k-point, searched from several starting structures in PBEsol, corrected for its size, and set against HSE06's band edges, with the energies of the states that are stable or nearly so from a larger supercell of 280 atoms", "program": "VASP 6.6.1, with our DFT code for the band edges and the permittivity, and pydefect 0.10.1 for the correction", "known_error": "Twenty donors' levels were 0.15 eV from measured ones on average, but the seven deeper than 0.1 eV were 0.4 off and the worst 1.4; formation energies were 0.5 eV off for Schottky and Frenkel pairs, nearly all in halides, and a like calculation of neutral oxygen vacancies was 0.8 eV off; those tests had no larger supercell."}, "notes": ["Charges from +1 to −1 were calculated, in a supercell of 112 atoms whose images lie 12.2 Å apart. There, at one mean-value k-point, away from Γ, VASP relaxed 15 defect structures with PBEsol, and then, with r²SCAN, the best at each charge that the defect held. A relaxation stops, often at its first step in the second functional, once it is predicted to gain under 4 meV more in the first or 8 meV in the second, and that gain is counted. One that runs out of steps may have up to 50 meV left. The size correction (after Kumagai and Oba) uses a static permittivity of 7.2 to 8.1 by axis.", "The remaining notes are on the crystal's structure and ground state.", "The gap in r²SCAN is typically 20 to 30% too narrow, by our tests."], "caution": "Some of these results are doubtful; see the notes after them.", "structure": {"cell": {"a": 11.206, "b": 6.748, "c": 5.075}, "sites": [["Ca", "4a", 0, 0, 0], ["Ca", "4c", 0.2193, 0.25, 0.4903], ["Si", "4c", 0.4036, 0.25, 0.9272], ["O", "4c", 0.0391, 0.25, 0.7028], ["O", "4c", 0.4073, 0.25, 0.2475], ["O", "8d", 0.1623, 0.5555, 0.297]], "relaxed_in": "r²SCAN", "starting_structure": "a measured one from the Crystallography Open Database"}, "values": {"host_band_gap_eV": 5.93, "stable_charges": [1, -1], "transition_levels": [{"charges": "+1/-1", "above_valence_band_eV": 3.88, "below_conduction_band_eV": 2.05}], "formation_energy_with_fermi_level_at_valence_band_top_eV": {"+1": -2.9, "0": 1.37, "-1": 4.85}, "formation_energy_with_fermi_level_in_mid_gap_eV": 0.06, "growth_for_these_energies": {"favours_the_defect": "most", "chemical_potentials_from_elements_at_0_K_eV": {"As": 0.0, "Si": -5.08}, "in_equilibrium_with": ["elemental As", "solid CaO from the Materials Project", "solid Ca₅SiO₄(AsO₄)₂ (structure by analogy)"]}, "capture_of_a_carrier": {"charge_before": -1, "captures": "hole", "zero_phonon_line_eV": 3.48, "relaxation_energy_eV": 1.95, "mean_phonon_energy_meV": null, "huang_rhys_factor": null, "classical_barrier_to_nonradiative_capture_eV": null, "emission_peak_if_radiative_eV": 1.53, "emission_width_at_300_K_eV": 0.8}}, "ground_state": {"method": "r²SCAN", "program": "our DFT code", "energy_above_hull_meV_per_atom": 0, "magnetic_order": "none"}, "notes_on_the_results": {"notes": ["Aligned by the mean electrostatic potential, HSE06's valence-band top lies 0.79 eV below r²SCAN's, and its conduction-band bottom 0.34 eV above r²SCAN's, whose gap is 4.80 eV with the supercell's settings. Unless it is said below, a deep level stays put while those edges move, so its depth changes by that edge's shift.", "With r²SCAN, VASP also relaxed the states that are stable or nearly so in a larger supercell, of 280 atoms whose images lie 16.6 Å apart, and corrected them likewise. That changed their energies by −0.02 eV at +1, 0.00 eV at 0 and +0.02 eV at −1. The results include those changes, while the structures, the relaxation that follows a capture and any other state's energy are the first cell's. Counting from the valence-band top, the first cell alone gave (+1/−1) at 3.86 eV.", "The level (+1/−1) takes more than one electron at once (negative U), and there the charge 0 lies 0.39 eV higher.", "At a charge of +1, it has 4 O at 1.68 to 1.71 Å, where Si had 4 O at 1.63 to 1.66 Å. At a charge of −1, it has 3 O at 1.76 to 1.78 Å, where Si had 4 O at 1.63 to 1.66 Å (of which 1 O is now 3.09 Å away), and lies 0.3 Å off the site, and one O atom has moved 1.7 Å away from the defect's site.", "At a charge of −1 the defect can capture a hole from the valence-band top, which frees 3.48 eV. The atoms then rearrange, by 10.5 amu^½ Å in mass-weighted distance, and give 1.95 eV to phonons, so the emission peaks at 1.53 eV. Of that relaxation, 0.36 eV is the correction for the cell's size, mostly for the ions' polarisation beyond it. The motion and its forces are only those within the cell. An atom moves by 1.5 Å or more, so that distance is too long if a like site lies nearer. By the forces that set off that motion, the phonons' mean energy is 34 meV, and so the Huang–Rhys factor is 58. That makes the band 0.60 eV wide at half its height in the cold, and 0.80 eV at 300 K. The two states' parabolas cross 0.30 eV up, which is the classical barrier to capture without light. Any error in HSE06's gap passes into these energies. This capture is at the level (0/−1), 3.48 eV above the valence-band top and 2.45 eV below the conduction-band bottom. That isn't among the levels above, since the state at a charge of 0 misses being stable by 0.39 eV where it comes nearest. In that state, with one unpaired electron and 93% of the atoms' spin on three O and one As, it has 4 O at 1.79 to 1.82 Å, where Si had 4 O at 1.63 to 1.66 Å, and lies 0.3 Å off the site. One pair of parabolas doesn't describe so long a move, so the phonons' energy, the Huang–Rhys factor and the barrier can't be trusted. The hole is taken from its band's edge, though by this method it first traps itself in this crystal, by 0.75 eV, which would lower the zero-phonon line by as much. In our tests in GaN, this method's emission peaks were 0.15 to 0.9 eV too low.", "O₂ is taken as no richer than at 1000 K and 1 bar, and all else is at 0 K. With the Fermi level less than 2.90 eV above the valence-band top, or less than 1.08 eV below the conduction-band bottom, its energy is below zero, so it would form until it had pushed the Fermi level back.", "Only the nearest neighbours are listed, so longer bonds may be left out. HSE06 often makes so wide a gap too narrow, by a few tenths of an eV or, in the widest, by over 2 eV, so levels may lie further from one edge or both than is given, and one just inside the true gap may be missed. The edges' error also passes into the formation energies of charged states, and of those with a shallow or localised carrier."]}, "run_times": {"this_property": ["Our DFT code, r²SCAN single point (28 atoms, 24 k-points): 14 s on 4 vCPUs (AMD EPYC).", "Our DFT code, HSE06 single point with band energies (28 atoms, 18 k-points, bands at 8 k-points): 2.5 min on 16 vCPUs (AMD EPYC).", "Our DFT code, r²SCAN single point with band energies (28 atoms, 64 k-points, bands at 4 k-points): 24 s on 4 vCPUs (AMD EPYC).", "Our DFT code, r²SCAN DFPT Γ-point phonons, permittivity and Born charges with their ground state (28 atoms, 24 k-points, further k-points of its own for the field's response): 63 s on 16 vCPUs (AMD EPYC).", "pydefect, finite-size charge corrections, 17 runs: 2 to 3 s each on 4 vCPUs, summing to 36 s.", "Its runs, timed or not, include those on the perfect crystal, and any on an element, but not those behind its hull of competing phases."]}}